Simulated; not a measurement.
{"formula": "Fe2Co2Ni3", "space_group": "C2/m", "property": "electric field gradients and quadrupole couplings", "method": {"name": "r²SCAN", "program": "our DFT code", "known_error": "In our tests on 74 crystals, none a known magnet or with a U, 83 quadrupole couplings lay typically 10% from the measured ones, but small ones can be far off, and in four salts with nearly degenerate d orbitals Fe's Mössbauer splittings were mostly 1.6 to 3 times too large."}, "notes": ["The gradients are for atoms at rest. Vzz is the tensor's principal value of largest size. A coupling is the size of eQVzz/h, for the isotope's tabulated quadrupole moment Q (Stone, IAEA, INDC(NDS)-0833, 2021). A site's number counts its element's sites in the structure's order.", "The gradients are those of the magnetic state, whose order, uneven filling of the orbitals or slight distortion can give a site a gradient or an asymmetry that the structure's symmetry forbids. Where it makes a site's atoms differ, the largest is given. An NQR line leaves out the hyperfine field of that order, which would split it.", "The remaining notes are on the crystal's structure and ground state.", "r²SCAN puts the magnetic metals Cr, Fe and Co too low in energy beside many of their compounds, so one that has been made can seem unstable, most of all where that element is among its competing phases.", "r²SCAN can give a metal moments that are too large, or that the real one lacks, and can choose the wrong order."], "caution": "Some of these results are doubtful; see the notes after them.", "structure": {"cell": {"a": 8.5, "b": 3.115, "c": 5.924, "beta": 99.33}, "sites": [["Fe", "4i", 0.4302, 0, 0.2785], ["Co", "4i", 0.1436, 0, 0.4297], ["Ni", "2a", 0, 0, 0], ["Ni", "4i", 0.2843, 0, 0.8572]], "relaxed_in": "r²SCAN", "starting_structure": "a calculated one from the Alexandria database"}, "values": {"sites": {"Fe": {"Vzz_1e21_V_per_m2": 0.58, "asymmetry": 0.62}, "Co": {"Vzz_1e21_V_per_m2": 2.18, "asymmetry": 0.3, "Vzz_axis": "along b", "isotope": "59Co", "quadrupole_coupling_size_MHz": 22.1, "highest_NQR_line_MHz": 4.7}, "Ni1": {"Vzz_1e21_V_per_m2": 1.7, "asymmetry": 0.5, "isotope": "61Ni", "quadrupole_coupling_size_MHz": 6.68, "highest_NQR_line_MHz": 3.47}, "Ni2": {"Vzz_1e21_V_per_m2": 1.12, "asymmetry": 0.8, "isotope": "61Ni", "quadrupole_coupling_size_MHz": 4.38, "highest_NQR_line_MHz": 2.41}}}, "ground_state": {"method": "r²SCAN", "program": "our DFT code", "energy_above_hull_meV_per_atom": 87, "magnetic_order": "ferromagnetic"}, "notes_on_the_results": {"notes": ["By Löwdin's projections, Co's d orbitals hold 7.75 electrons, and dxy + dx²−y² − (dxz + dyz)/2 − dz² is +0.06, with z along the axis of Vzz. These counts move charge from anions to cations, so they compare only between sites with like neighbours, and to about 0.03 electron. A positive imbalance makes Vzz more positive, but uneven p orbitals, which aren't counted, often outweigh it.", "The gradient at Ni1 and Ni2 is less sure than the known error says. In our repeats of gradients over 0.3 × 10²¹ V/m² that passed our other checks, our DFT code's and VASP's sizes differed by over a quarter at 17 of 48 sites of Ni and 12 of 44 of Ir, against 4% of all others.", "At Fe, Ni1 and Ni2, a coarser mesh of k-points may change the gradient by up to a quarter, or by 0.04 × 10²¹ V/m² where it is small.", "Where the asymmetry is near 1, Vzz's sign and axis say little."]}, "run_times": {"this_property": ["Our DFT code, r²SCAN single point with electric field gradients, 2 runs (7 atoms, spin-polarised): 92 s (2,560 k-points) and 3.3 min (5,400 k-points) on 16 vCPUs (AMD EPYC).", "Our DFT code, r²SCAN single point (7 atoms, 1,296 k-points, spin-polarised): 37 s on 16 vCPUs (AMD EPYC).", "Together these used 87 vCPU-minutes."]}}